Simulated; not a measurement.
{"formula": "SnC2O4", "space_group": "C2/c", "property": "Mössbauer parameters", "of": {"nucleus": "119Sn"}, "method": {"name": "r²SCAN+rVV10", "program": "dft", "known_error": "In our tests its isomer shifts missed 27 measured ones by 0.12 mm/s on average, and its splittings were typically a quarter off, and too large for tin(II)."}, "notes": ["The parameters are for atoms at rest. Velocities are for the γ ray of 23.87 keV. The splitting has the sign of eQVzz, for the excited level's tabulated quadrupole moment Q of −132 mb (Stone, IAEA, INDC(NDS)-0833, 2021).", "The isomer shift is against CaSnO₃ or SnO₂, from the density at the nucleus by a straight line that is fitted to the measured shifts of 27 sites. How well it ranks similar crystals hasn't been tested.", "Spin–orbit coupling is left out, which can move the gradients at and beside Sn. In our tests it moved some heavy elements' by next to nothing, and Bi's in Bi₂Se₃ by over half.", "The remaining notes are on the crystal's structure and ground state.", "The gap in r²SCAN+rVV10 is typically 20 to 30% too narrow, by our tests."], "values": {"sites": {"Sn": {"isomer_shift_mm_per_s": 3.59, "quadrupole_splitting_mm_per_s": 1.88, "Vzz_1e21_V_per_m2": -22.3, "asymmetry": 0.35, "Vzz_axis": "along b"}}}, "structure": {"cell": {"a": 10.261, "b": 5.421, "c": 8.166, "beta": 124.76}, "sites": [["Sn", "4e", 0, 0.1245, 0.25], ["C", "8f", 0.1975, 0.2979, 0.0327], ["O", "8f", 0.066, 0.1904, 0.9596], ["O", "8f", 0.2481, 0.4735, 0.152]], "relaxed_in": "r²SCAN+rVV10", "starting_structure": "a calculated one from the Materials Project"}, "ground_state": {"method": "r²SCAN+rVV10", "program": "dft", "energy_above_hull_meV_per_atom": 170, "magnetic_order": "none"}, "notes_on_the_results": {"notes": ["By Löwdin's projections, Sn's valence shell holds 1.80 s and 1.22 p electrons, of which the p orbital along the axis of Vzz holds 0.57 electrons, and the two across it 0.33 each on average. These counts move charge from anions to cations, so they compare only between sites with like neighbours, and to about 0.03 electron. In our tests such counts followed large changes of a gradient, but not always those of about 10%. In a few test crystals an s electron was worth about +3.6 mm/s of shift, and a p electron −0.4."]}, "run_times": {"this_property": ["r²SCAN+rVV10 single point with electric field gradients (14 atoms, 240 k-points): 5 s on 16 vCPUs (AMD EPYC).", "r²SCAN+rVV10 single point (14 atoms, 240 k-points): 14 s on 16 vCPUs (Intel Xeon).", "Together these used 5.1 vCPU-minutes."]}}